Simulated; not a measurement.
{"formula": "BaAg3S3", "space_group": "P6_3/m", "property": "band gap", "method": {"name": "HSE06, without phonons or spin–orbit coupling", "program": "dft", "known_error": "In our tests HSE06 closed several narrow gaps, of up to 0.3 eV, and an optical one of 0.75 eV. A zero can also be false where the real crystal has a lower symmetry."}, "notes": ["The calculation keeps the crystal's symmetry, so it could miss a gap that needs orbitals or charges to order, or atoms to pair."], "structure": {"cell": {"a": 9.904, "c": 4.186}, "sites": [["Ag", "6h", 0.3314, 0.0348, 0.25], ["Ba", "2c", "1/3", "2/3", 0.25], ["S", "6h", 0.4132, 0.3105, 0.25]], "relaxed_in": "r²SCAN+rVV10", "starting_structure": "a calculated one from the Alexandria database"}, "values": {"band_gap_eV": 0.0}, "ground_state": {"method": "r²SCAN+rVV10", "program": "dft", "energy_above_hull_meV_per_atom": 123, "band_gap_eV": 0.0, "magnetic_order": "none"}, "run_times": {"this_property": ["HSE06 single point with band energies (14 atoms, 63 k-points, bands at 6 k-points): 57 s on 16 vCPUs (Intel Xeon).", "HSE06 single point (14 atoms, 63 k-points): 24 s on 16 vCPUs (AMD EPYC).", "Together these used 22 vCPU-minutes."]}}